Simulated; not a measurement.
{"formula": "CrZrF6", "space_group": "I4/mmm", "property": "altermagnetism and spin splitting", "method": {"name": "r²SCAN+U (U = 1 eV on Cr)", "program": "dft", "known_error": "Its classing of a given order agreed with a second analysis for all 137 antiferromagnets in our tests, so it is as sure as the calculated order and structure."}, "notes": ["These values belong to the calculated collinear order, which may well not be the real one, and another order would have others.", "The remaining notes are on the crystal's structure and ground state.", "In our tests on five chlorides and bromides, the gap in r²SCAN with a U was up to 1.5 eV too narrow. We have tested no fluoride, whose gap may be several eV too narrow.", "r²SCAN+U can choose the wrong magnetic order, or give one to a crystal that really has none."], "caution": "The crystal's structure or ground state is in some doubt; see the notes after the results.", "structure": {"cell": {"a": 5.701, "c": 8.592}, "sites": [["Cr", "2a", 0, 0, 0], ["Zr", "2b", 0, 0, 0.5], ["F", "4e", 0, 0, 0.2689], ["F", "8h", 0.2484, 0.2484, 0]], "relaxed_in": "r²SCAN+U (U = 1 eV on Cr)", "starting_structure": "a calculated one from the Materials Project"}, "values": {"is_altermagnet": false, "largest_spin_moment_within_a_sphere_μB": 3.16}, "ground_state": {"method": "r²SCAN+U", "program": "dft", "energy_above_hull_meV_per_atom": 37, "magnetic_order": "antiferromagnetic"}, "notes_on_the_results": {"notes": ["In the calculated order, spins are opposed in all of the Cr–Cr pairs at 5.70 Å and in half at 5.89 Å. The real crystal's pattern can be another.", "It isn't an altermagnet, since a translation takes one spin's atoms to the other's, which makes the two spins' bands the same at every k-point. None of the orders that were searched is one.", "The remaining notes are on the crystal's structure and ground state.", "The lowest calculated mixture of competing phases rests on the fitted energy of Cr, with which that metal's compounds are usually off by 0.1 eV for each of its atoms, and seldom by over 0.3. Alloys and other metal-rich compounds of Cr are left out in r²SCAN+U, and one of them might lower the mixture."]}}